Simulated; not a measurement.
{"formula": "Ca2V(HPO4)2(PO4)·H2O", "space_group": "C2/c", "property": "refractive index and optical absorption", "method": {"name": "r²SCAN+U by independent particles, moved to HSE06's gap, without excitons, local fields, phonons or spin–orbit coupling", "program": "dft", "known_error": "We have no test on magnets, and in our tests on 54 other crystals with direct gaps over 1.2 eV, it missed the refractive index measured below the gap by 3% on average."}, "notes": ["In a magnet one shift for all transitions is crude, and those within an ion's own shell, which colour many such crystals, are missing.", "The onsets share the error of HSE06's gap. In our tests on seven magnetic oxides of Ti or V, HSE06's gap was 0.9 to 2.2 eV wider than the measured one.", "Coordinates of k are in the reciprocal axes of the conventional cell.", "The remaining notes are on the crystal's structure and ground state.", "In our tests on oxides, the gap in r²SCAN with a U missed measured ones by 0.5 eV on average, and was about as often too wide as too narrow.", "r²SCAN+U can choose the wrong magnetic order, or give one to a crystal that really has none."], "caution": "Some of these results are doubtful; see the notes after them.", "values": {"refractive_index_at_long_wavelengths": 1.65, "electronic_permittivity": 2.73, "refractive_index_at_589_nm": 1.67, "refractive_index_at_589_nm_by_polarisation": {"along a": 1.64, "along b": 1.68, "perpendicular to the ab plane": 1.68}, "birefringence_at_long_wavelengths": 0.033, "birefringence_at_589_nm": 0.04, "abbe_number": 52, "onset_of_direct_absorption_at_1_per_μm_eV": 3.39, "onset_above_band_gap_eV": 0.03, "onset_of_direct_absorption_at_10_per_μm_eV": 6.76, "direct_absorption_at_589_nm_per_μm": 0, "efficiency_of_an_ideal_solar_cell_0.5_μm_thick_by_direct_absorption_percent": 0.9}, "structure": {"cell": {"a": 7.499, "b": 15.507, "c": 9.109, "beta": 113.15}, "sites": [["Ca", "8f", 0.2277, 0.0089, 0.937], ["V", "4c", 0.25, 0.25, 0], ["H", "8f", 0.0785, 0.1362, 0.2115], ["H", "8f", 0.1156, 0.3052, 0.4521], ["P", "4e", 0, 0.6035, 0.25], ["P", "8f", 0.1714, 0.1515, 0.6507], ["O", "4e", 0, 0.0998, 0.25], ["O", "8f", 0.0396, 0.2238, 0.5524], ["O", "8f", 0.0357, 0.452, 0.6272], ["O", "8f", 0.0874, 0.0606, 0.6194], ["O", "8f", 0.1571, 0.3558, 0.4083], ["O", "8f", 0.1869, 0.3433, 0.8416], ["O", "8f", 0.2524, 0.334, 0.1683]], "relaxed_in": "r²SCAN+U (U = 1 eV on V)", "starting_structure": "a measured one from the Crystallography Open Database"}, "ground_state": {"method": "r²SCAN+U", "program": "dft", "energy_above_hull_meV_per_atom": 6, "magnetic_order": "ferromagnetic", "kind_of_order_is_decided_in_this_method": false}, "notes_on_the_results": {"notes": ["Every transition is moved up by 1.63 eV, which makes the least direct gap 3.37 eV, as in HSE06. That is also its band gap, to within 0.02 eV.", "The transition across r²SCAN+U's least direct gap, at the zone-boundary point k = (0, 1, 0), is forbidden or nearly so: its Kane energy 2|p|²/m is under 0.01 eV. No transition at that point up to 3.0 eV higher has a mean Kane energy of 1 eV.", "Some polarisation reaches 1 per μm at 3.37 eV, but from 3.62 to 4.82 eV none does, and only at 5.37 eV do they all. The first polarisation lies at 43° from c and the last at 13° from a, 84° apart. In between, the strongest absorption falls back to 0.00 per μm, at 3.85 eV.", "Up to 10 eV, the mean ε₂, smoothed, has peaks of 0.23 at 5.0 eV, 0.44 at 5.5 eV, 0.72 at 7.3 eV and 1.4 at 8.6 eV.", "A weaker band lies below the main absorption, and the onset at 1 per μm may be either's.", "The remaining notes are on the crystal's structure and ground state.", "The magnetic order is undecided, since the lowest states are too close to rank with confidence."]}, "run_times": {"this_property": ["HSE06 single point with band energies (46 atoms, 20 k-points, bands at 3 k-points, spin-polarised): 4.0 min on 16 vCPUs (AMD EPYC).", "r²SCAN+U single point with independent-particle optics, 2 runs (46 atoms, 80 k-points, spin-polarised): 94 s (1 k-point for the optics, 91 empty bands) and 93 min (145 empty bands) on 16 vCPUs (AMD EPYC).", "Together these used 26 vCPU-hours."]}}